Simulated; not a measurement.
{"formula": "CsRbAgF4", "space_group": "Cmcm", "property": "Bader charges", "method": {"name": "r²SCAN, with Bader's analysis of the density", "program": "our DFT code", "known_error": "In our tests on over 100 crystals, our DFT code's and VASP's mean charges of an element differed by 0.01 e in the median, and by about 0.3 e at most, in perchlorates, where our DFT code's match a calculation with all the electrons."}, "notes": ["A Bader charge is not an oxidation state: in a salt it's usually smaller, and in an alloy it also counts how the atoms share the space.", "Our own script averages the atoms' charges, and gives any maximum of the density on a bond between two like atoms of a non-metal or metalloid to those atoms.", "Electrons between the atoms, as in an electride, count as an atom's unless the density has a maximum there.", "The remaining notes are on the crystal's structure and ground state.", "Without a U, r²SCAN can turn an insulating oxide or halide with moments into a metal.", "r²SCAN can give a metal moments that are too large, or that the real one lacks, and can choose the wrong order."], "caution": "The crystal's structure or ground state is in some doubt; see the notes after the results.", "values": {"mean_charges_e": {"Cs": 0.91, "Rb": 0.91, "Ag": 1.21, "F": -0.76}, "mean_basin_volumes_Å3": {"Cs": 34.0, "Rb": 26.8, "Ag": 14.3, "F": 15.6}}, "structure": {"cell": {"a": 6.307, "b": 14.043, "c": 6.315}, "sites": [["Cs", "4c", 0, 0.1029, 0.25], ["Rb", "4c", 0, 0.3872, 0.25], ["Ag", "4c", 0, 0.7458, 0.25], ["F", "4c", 0, 0.5922, 0.25], ["F", "4c", 0, 0.8976, 0.25], ["F", "8d", 0.25, 0.25, 0]], "relaxed_in": "r²SCAN", "starting_structure": "a calculated one from the Alexandria database"}, "ground_state": {"method": "r²SCAN", "program": "our DFT code", "energy_above_hull_meV_per_atom": 13, "magnetic_order": "ferromagnetic", "kind_of_order_is_decided_in_this_method": false}, "notes_on_the_results": {"notes": ["The remaining notes are on the crystal's structure and ground state.", "The magnetic order is undecided, since the lowest states are too close to rank with confidence."]}, "run_times": {"this_property": ["Our DFT code, r²SCAN single point with Bader charges (14 atoms, 384 k-points, spin-polarised): 72 s on 16 vCPUs (Intel Xeon)."]}}